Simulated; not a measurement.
{"formula": "AlF3", "space_group": "Cmcm", "property": "quasiparticle band gap", "method": {"name": "G₀W₀ from r²SCAN, without phonons or spin–orbit coupling", "program": "dft", "known_error": "In our tests on 11 crystals to which it gave over 7 eV, G₀W₀ from r²SCAN missed the measured band gap by 0.45 eV on average and by up to 0.9, and was too wide in all five oxides and too narrow in three of four fluorides."}, "notes": ["Excitons absorb light below this gap: in our calculations on halides by 0.1 eV in a network with a narrow gap, as in PbI₂, and by 0.5 to 2.3 eV where the gap is wide or the complexes are separate, as in NaCl, LiF and Cs₂TiBr₆.", "The DFT code gives the quasiparticle levels, and our own scripts extrapolate them in plane waves and k-points and interpolate them onto a denser mesh of k-points.", "Coordinates of k are in the reciprocal axes of the conventional cell.", "The remaining notes are on the crystal's structure and ground state.", "A real form can lie above another if it is made at high pressure or temperature. DFT can also misrank two forms, as r²SCAN puts rutile above anatase, and hcp Co above bcc."], "caution": "Some of these results are doubtful; see the notes after them.", "values": {"band_gap_eV": 13.64, "gap_type": "direct, or nearly so", "valence_top_at": "Γ", "conduction_bottom_at": "Γ", "least_direct_gap_eV": 13.64, "numerical_error_eV": 0.18, "quasiparticle_weight_at_valence_top": 0.85, "quasiparticle_weight_at_conduction_bottom": 0.91, "gap_between_the_same_states_in_r²SCAN_eV": 8.91, "gap_between_the_same_states_with_bare_exchange_eV": 20.5}, "measured": ["Measured on AlF3 (R-3c): band gap 11.0 eV (approximate value)."], "structure": {"cell": {"a": 6.927, "b": 11.936, "c": 7.083}, "sites": [["Al", "4a", 0, 0, 0], ["Al", "8d", 0.25, 0.25, 0], ["F", "4c", 0, 0.0274, 0.25], ["F", "8f", 0, 0.2861, 0.0355], ["F", "8g", 0.2223, 0.7269, 0.25], ["F", "16h", 0.1841, 0.1051, 0.5313]], "relaxed_in": "r²SCAN", "starting_structure": "a measured one from the Crystallography Open Database"}, "ground_state": {"method": "r²SCAN", "program": "dft", "energy_above_hull_meV_per_atom": 8, "band_gap_eV": 8.91, "magnetic_order": "none"}, "notes_on_the_results": {"notes": ["Other k-points, in another valley or along a flat band, lie so near an edge in energy that whether the gap is direct is too close to tell. Taken at face value, the valence band is 0.04 eV lower at a point near k = (0.33, 0, 0) than at Γ.", "On 27 k-points, with the screening and the empty bands cut off at 100 eV, G₀W₀'s gap is an unconverged 12.83 eV. Extrapolating the mesh, from 8 and 27 points, changes that by −0.01 eV. Extrapolating the basis, by runs with harder PAW files and cutoffs of up to 260 eV on a coarser mesh, and by a remainder that is fitted to higher cutoffs in small cells, changes it by +0.82 eV. The numerical error is about ±0.18 eV, mostly from the basis.", "Leaving out phonons usually makes so wide a gap wider than the real one, but G₀W₀ itself can fall short here, and the two errors then partly cancel: against measured gaps with the phonons' narrowing removed, G₀W₀ from r²SCAN was 0.3 eV too narrow in MgO and 0.9 in LiF.", "The remaining notes are on the crystal's structure and ground state.", "The crystal lies 8 meV per atom above another structure of this formula, a measured one (COD 1000467) in space group R-3c."]}, "run_times": {"this_property": ["G₀W₀@r²SCAN quasiparticle energies with their ground state, 3 runs (24 atoms): from 15 s (4 k-points, 737 bands, 100 eV screening cutoff) to 38 s (2×2×2 k-mesh, 737 bands, 100 eV screening cutoff) on 4 vCPUs (AMD EPYC), summing to 89 s.", "G₀W₀@r²SCAN quasiparticle energies with their ground state, 2 runs (24 atoms): 25 s (3×3×3 k-mesh, 737 bands, 100 eV screening cutoff) and 29 s (4 k-points, 1,505 bands, 165 eV screening cutoff) on 16 vCPUs (AMD EPYC).", "G₀W₀@r²SCAN quasiparticle energies with their ground state (24 atoms, 4 k-points, 2,883 bands, 260 eV screening cutoff): 77 s on 60 vCPUs (Intel Xeon).", "r²SCAN single point with band energies (24 atoms, 36 k-points, bands at 7 k-points): 14 s on 4 vCPUs (AMD EPYC).", "Together these used 98 vCPU-minutes."]}}